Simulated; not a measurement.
{"property": "core-level binding energies and their shifts (XPS)", "surface": "bare NiSi(010), in the setting Pnma, whose b is the shortest axis", "species": "SOCl2 (thionyl chloride), after a reaction on the surface. It is split into OS (bonded to the surface's Ni and Si) and 2 × Cl (bonded to the surface's Si). Within the adsorbate 2 S–Cl bonds opened.", "structure_from": "r²SCAN+rVV10 in our DFT code relaxed it, after a search with a learned potential. That search was for the whole adsorbate and met this product on the way, so other products may lie lower, and the barrier to it wasn't calculated. In that functional it lies at -6.52 eV from the clean slab and the free adsorbate.", "series": ["Core levels of the products of the adsorption of chlorinating gases on bare NiSi(010), in the setting Pnma, whose b is the shortest axis, changing the gas", "Core levels of the products of the adsorption of compounds of S on bare NiSi(010), in the setting Pnma, whose b is the shortest axis, changing the ligands", "Core levels of the products of the adsorption of SOCl2 on bare silicides and aluminides, changing the compound"], "slab": "The slab was cut from the bulk crystal, with 5 atomic layers. The lowest 2 are held at the bulk's places. Here its cell has 40 Ni, 40 Si, S, O and 2 Cl in all, on 1.13 nm², which makes 0.89 of the added species per nm². This five-layer slab takes a (1×2) distortion of up to 0.5 Å, which is calculated and not a measured one, and an adsorbate can change it. The clean face is metastable, as a rearranged form of a slab of 80 atoms lies about 0.1 eV lower in r²SCAN+rVV10.", "definition": "A binding energy is the energy that takes one electron out of that atom's core shell, with the other electrons relaxed and the nuclei held, as in the main line of an X-ray photoelectron spectrum (XPS). It counts from the Fermi level. For a shift from a gas, the clean face's work function is added. A shift is this line less the other, so that a positive one is a higher binding energy. Its initial-state part is the change in the depth of the shell's Kohn–Sham level without a hole, and its final-state part is the rest, which is negative where the hole is better screened. Satellites, multiplets and vibrations are left out.", "method": "Plane-wave PAW DFT in VASP 6.6.1, in r²SCAN, RPBE and PBEsol, all on that one structure, with a cutoff of 450 eV, real-space projectors, Gaussian smearing of 0.15 eV, a shifted 3×3 mesh, and the Coulomb kernel cut off across the vacuum. The PAW files are Ni, Si_GW, S_GW, O and Cl_GW. Each energy is the difference of two self-consistent total energies, with and without the hole (ΔSCF). The hole is spherical and has no spin, and the rest of the core is frozen. The runs have no spin. The electron goes to the Fermi level. Our own classical correction, for a charge and its mirror image with the calculated dipole, takes out the repulsion of the hole's periodic images. Charges are Bader's, from critic2, and count the hole's own. They're only a rough guide to a shift, since a hole makes its atom's basin swell, and the border between two atoms of one element moves easily. So a species' gain of Bader electrons overstates what the hole draws from the slab, most of all where its atom is bonded to the surface. A bond here is a distance within about 0.4 Å of the sum of two covalent radii.", "scale": "The calculation gives only differences, so each functional is made to match one measured line of each element, which no shift depends on: Cl 2p3/2 at 207.39 eV in HCl gas (as given by Beach, 1985); S 2p3/2 at 170.2 eV in H2S gas (as given by Jolly, 1980); O 1s at 539.9 eV in H2O gas (as given by Ozaki et al., 2016); Ni 2p3/2 at 852.8 eV from the Fermi level in NiAl (as given by Hsu et al., 1988); Si 2p3/2 at 107.1 eV in SiH4 gas (our estimate from the 107.3 eV that Ozaki et al., 2016 give for Si 2p, which we take for the doublet's centre).", "known_errors": "Our lab check was on faces of metals, clean and with atoms or small molecules. r²SCAN missed 19 measured shifts of the substrate's own top atoms by 0.07 eV on average, or 20% of their mean size (RPBE by 0.06 eV and PBEsol by 0.06 eV), and by 0.1 at most, and had the right sign in 15 of the 15 of 0.2 eV or more. It missed 34 binding energies by 0.20 eV on average, or 0.05% (RPBE by 0.26 eV and PBEsol by 0.27 eV), and by 0.7 at most. In a change of those from one species or surface to another it missed by 0.29 eV, or 23% of the changes' mean size. That met our own marks. It had no case like this one, with such a species on this sort of substrate, so these values' errors may be larger. The scale of Ni is set in a metallic crystal, and carries over to other materials less well. On such scales r²SCAN's binding energies of gases were off from measurements by -0.1 to +0.1 eV for Sn, -1.2 to -0.3 eV for Ti, -1.1 to -0.3 eV for Cr, +0.3 to +0.4 eV for Fe and +0.2 to +0.9 eV for Co (at most 0.3%), and no other element was tested. A distance between such a line and another element's has that error too, and shifts between like compounds should be surer. On the molecules by which we chose the PAW files, r²SCAN's shifts differed on average from those of all-electron PySCF, whose whole core relaxes, by 0.09 eV for Cl (3%; 7 molecules; 0.03 eV in the final-state part alone), 0.29 eV for S (6%; 6 molecules; 0.05 eV in the final-state part alone), 0.03 eV for O (2%; 8 molecules; 0.05 eV in the final-state part alone), 0.08 eV for Ni (8%; 3 molecules; 0.23 eV in the final-state part alone) and 0.18 eV for Si (7%; 6 molecules; 0.11 eV in the final-state part alone). In tests on Al, Cu or Ru, a line moved by 0.02 eV on average and 0.07 at most with the holes twice as far apart, at the same coverage (6 holes, in PBEsol); by 0.01 eV on average and 0.02 at most with a finer k-mesh (6 holes, in PBEsol); by 0.04 eV on average and 0.14 at most with a cutoff of 600 eV and exact projectors (6 holes, in r²SCAN). At the top of a tall species the holes' distance moved one by 0.11 eV. No thicker slab of a metal was tested. No shift of a surface species from a free molecule was checked against measurements, and such a one also has the error of the face's vacuum level. The lines are for this coverage, and include the field of the species in the other cells. In three PBEsol tests outside metals, a quarter of the coverage moved a line by 0.14 to 0.37 eV, or 14 to 27% of the species' change to the vacuum level. A line also depends on its structure: bonds 0.02 Å shorter moved one molecule's Hf 4f by 0.22 eV.", "substrate": {"about": "Its own lines are of a hole in a supercell of 96 atoms of the bulk crystal, at the slab's calculated lattice. The scales' crystals have lattices of their own, so even a pure metal's line can differ a little from the one that sets its scale.", "binding_energy_eV": {"Ni 2p3/2": {"r²SCAN": 853.74, "RPBE": 853.68, "PBEsol": 853.66}, "Si 2p3/2": {"r²SCAN": 99.57, "RPBE": 99.68, "PBEsol": 99.77}}, "clean_face's_work_function_eV": {"r²SCAN": 4.72, "RPBE": 4.54, "PBEsol": 4.73}, "work_function_with_the_species_in_r²SCAN_eV": 5.22}, "lines": [{"line": "Cl 2p3/2", "atom": "Cl1", "which_is": "Cl, bonded to Si of the surface", "atoms_like_it_with_itself": 2, "bond_lengths_ang": {"surface Si": [2.07]}, "height_over_the_clean_face's_outermost_heavy_atom_ang": 2.1, "binding_energy_eV": {"r²SCAN": 198.43, "RPBE": 198.44, "PBEsol": 198.46}, "shifts": [{"from": "free SOCl2's Cl bonded to S", "eV": {"r²SCAN": -3.28, "RPBE": -3.34, "PBEsol": -3.23}, "initial-state_part_in_r²SCAN_eV": -1.09, "final-state_part_in_r²SCAN_eV": -2.19}], "in_r²SCAN": {"bader_charge_without_and_with_the_hole_e": [-0.73, -0.07], "species'_gain_of_bader_electrons_with_the_hole": 0.44, "range_of_the_like_atoms'_initial-state_shifts_from_this_one_eV": [0.0, 0.09], "correction_for_the_hole's_images_already_included_eV": -0.02}}, {"line": "S 2p3/2", "atom": "S2", "which_is": "S in OS, bonded to O, and to Si and Ni of the surface", "atoms_like_it_with_itself": 1, "bond_lengths_ang": {"O": [1.68], "surface Si": [2.28], "surface Ni": [2.39]}, "height_over_the_clean_face's_outermost_heavy_atom_ang": 1.6, "binding_energy_eV": {"r²SCAN": 162.77, "RPBE": 162.78, "PBEsol": 162.85}, "shifts": [{"from": "free SOCl2's S bonded to O and 2 Cl", "eV": {"r²SCAN": -6.9, "RPBE": -6.77, "PBEsol": -6.58}, "initial-state_part_in_r²SCAN_eV": -3.21, "final-state_part_in_r²SCAN_eV": -3.69}], "in_r²SCAN": {"bader_charge_without_and_with_the_hole_e": [0.02, -0.03], "species'_gain_of_bader_electrons_with_the_hole": 0.83, "correction_for_the_hole's_images_already_included_eV": 0.0}}, {"line": "O 1s", "atom": "O3", "which_is": "O in OS, bonded to S, and to Si of the surface", "atoms_like_it_with_itself": 1, "bond_lengths_ang": {"S": [1.68], "surface Si": [1.69]}, "height_over_the_clean_face's_outermost_heavy_atom_ang": 1.5, "binding_energy_eV": {"r²SCAN": 530.94, "RPBE": 530.9, "PBEsol": 531.06}, "shifts": [{"from": "free SOCl2's O bonded to S", "eV": {"r²SCAN": -3.48, "RPBE": -3.58, "PBEsol": -3.41}, "initial-state_part_in_r²SCAN_eV": -0.5, "final-state_part_in_r²SCAN_eV": -2.98}], "in_r²SCAN": {"bader_charge_without_and_with_the_hole_e": [-1.32, -0.84], "species'_gain_of_bader_electrons_with_the_hole": 0.71, "correction_for_the_hole's_images_already_included_eV": 0.0}}, {"line": "Ni 2p3/2", "atom": "Ni4", "which_is": "surface Ni bonded to 4 Si, and to S of the species", "atoms_like_it_with_itself": 1, "bond_lengths_ang": {"Si": [2.25, 2.28, 2.31, 2.41], "species S": [2.39]}, "height_over_the_clean_face's_outermost_heavy_atom_ang": 0.1, "binding_energy_eV": {"r²SCAN": 853.0, "RPBE": 852.96, "PBEsol": 852.96}, "shifts": [{"from": "the substrate's own line", "eV": {"r²SCAN": -0.74, "RPBE": -0.72, "PBEsol": -0.71}, "initial-state_part_in_r²SCAN_eV": -0.67, "final-state_part_in_r²SCAN_eV": -0.07}], "in_r²SCAN": {"bader_charge_without_and_with_the_hole_e": [-0.31, 0.03], "correction_for_the_hole's_images_already_included_eV": 0.0}}, {"line": "Si 2p3/2", "atom": "Si5", "which_is": "surface Si bonded to 4 Ni and Si, and to Cl of the species", "atoms_like_it_with_itself": 2, "bond_lengths_ang": {"Ni": [2.26, 2.39, 2.42, 2.42], "Si": [2.46], "species Cl": [2.09]}, "height_over_the_clean_face's_outermost_heavy_atom_ang": 0.1, "binding_energy_eV": {"r²SCAN": 99.79, "RPBE": 99.85, "PBEsol": 99.96}, "shifts": [{"from": "the substrate's own line", "eV": {"r²SCAN": 0.22, "RPBE": 0.18, "PBEsol": 0.19}, "initial-state_part_in_r²SCAN_eV": 0.13, "final-state_part_in_r²SCAN_eV": 0.09}], "in_r²SCAN": {"bader_charge_without_and_with_the_hole_e": [0.9, 0.1], "range_of_the_like_atoms'_initial-state_shifts_from_this_one_eV": [0.0, 0.07], "correction_for_the_hole's_images_already_included_eV": 0.0}}, {"line": "Si 2p3/2", "atom": "Si6", "which_is": "surface Si bonded to 4 Ni and Si, and to S of the species", "atoms_like_it_with_itself": 1, "bond_lengths_ang": {"Ni": [2.29, 2.35, 2.38, 2.51], "Si": [2.44], "species S": [2.28]}, "height_over_the_clean_face's_outermost_heavy_atom_ang": 0.1, "binding_energy_eV": {"r²SCAN": 99.44, "RPBE": 99.52, "PBEsol": 99.64}, "shifts": [{"from": "the substrate's own line", "eV": {"r²SCAN": -0.12, "RPBE": -0.15, "PBEsol": -0.12}, "initial-state_part_in_r²SCAN_eV": -0.09, "final-state_part_in_r²SCAN_eV": -0.03}], "in_r²SCAN": {"bader_charge_without_and_with_the_hole_e": [0.69, -0.21], "correction_for_the_hole's_images_already_included_eV": 0.0}}, {"line": "Si 2p3/2", "atom": "Si7", "which_is": "surface Si bonded to 4 Ni and Si, and to O of the species", "atoms_like_it_with_itself": 1, "bond_lengths_ang": {"Ni": [2.27, 2.35, 2.41, 2.45], "Si": [2.53], "species O": [1.69]}, "height_over_the_clean_face's_outermost_heavy_atom_ang": 0.1, "binding_energy_eV": {"r²SCAN": 99.73, "RPBE": 99.79, "PBEsol": 99.89}, "shifts": [{"from": "the substrate's own line", "eV": {"r²SCAN": 0.16, "RPBE": 0.11, "PBEsol": 0.12}, "initial-state_part_in_r²SCAN_eV": 0.01, "final-state_part_in_r²SCAN_eV": 0.15}], "in_r²SCAN": {"bader_charge_without_and_with_the_hole_e": [1.04, 0.4], "correction_for_the_hole's_images_already_included_eV": 0.0}}], "agreement_of_the_functionals": {"shifts_whose_sign_they_agree_on": 7, "shifts_whose_sign_they_disagree_on": 0, "their_mean_span": "0.11 eV, or 5% of the shifts' mean size"}, "clean_face's_top_atoms'_binding_energies_in_r²SCAN_eV": ["Si bonded to 4 Ni and Si, 0.0 Å deep: 98.99", "Ni bonded to 4 Si, 0.0 Å deep: 852.90", "Si bonded to 5 Ni, 0.0 Å deep: 99.49", "Ni bonded to 5 Si, 0.1 Å deep: 852.82", "Ni bonded to 6 Si, 1.4 Å deep: 853.49", "Si bonded to 6 Ni and Si, 1.7 Å deep: 99.35", "Ni bonded to 6 Si, 2.0 Å deep: 853.55"], "structure": {"about": "In Å, with z along the outward normal. The atoms with lines are numbered, and the rest of the species and the slab's nearest atoms follow.", "cell_ang": [[10.179, 0.0, 0.0], [0.0, 11.095, 0.0], [0.0, 0.0, 19.0]], "atoms": ["Cl1 0.00 0.00 0.00", "S2 -3.50 0.50 -0.53", "O3 -2.94 -1.08 -0.56", "Ni4 -2.21 1.88 -1.99", "Si5 2.28 -2.09 -1.97", "Si6 -5.22 0.65 -2.02", "Si7 -2.93 -1.96 -2.00", "Cl 2.98 -1.57 -0.07", "Si -0.33 0.60 -1.96", "Si -3.53 1.20 -3.68", "Ni 0.53 -3.51 -2.13", "Ni -4.58 -3.53 -2.14", "Ni -7.03 2.05 -2.10", "Si -1.10 2.97 -3.70", "Ni -4.44 -1.01 -3.53", "Ni -4.55 2.89 -2.24", "Ni 3.10 -4.32 -2.27", "Ni -2.00 -4.18 -2.24", "Si -2.72 4.23 -2.13", "Ni 3.22 -0.44 -3.47", "Ni 0.68 -1.02 -3.43", "Ni -1.87 -0.42 -3.57", "Si 4.11 -2.63 -3.54", "Si -0.99 -2.58 -3.50", "Ni 0.58 2.80 -2.23", "Si -6.13 3.06 -3.83", "Si 1.49 -4.52 -3.81", "Si -3.59 -4.51 -3.80", "Si -5.40 0.10 -5.31", "Si -2.83 -1.56 -5.31", "Si 2.25 -1.53 -5.27", "Ni -1.95 1.61 -5.37"]}, "run_times": ["the ground state of a slab in VASP, in PBEsol and then RPBE and then r²SCAN (84 atoms): 1,834 s on 16 vCPUs (AMD EPYC).", "a core hole of a slab in VASP, in PBEsol and then RPBE and then r²SCAN, 7 runs (84 atoms): 819 to 2,111 s each on 16 vCPUs (AMD EPYC)."]}